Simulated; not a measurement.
{"formula": "Ba2U3S9", "space_group": "C2/c", "property": "magnetic ground state among collinear orders", "method": {"name": "r²SCAN+rVV10", "program": "dft", "known_error": "On compounds of Ce, Yb and the actinides in our tests, it told rightly whether a magnet has a net moment or is an antiferromagnet in 29 of 41, and gave moments to 30 of 43 that have no magnetic order. Its competing phases and elements may have used any of our builds. Put on one zero, their energies agreed within 0.13 meV per atom in nine of ten, but about one magnetic run in fifty ended in another state."}, "notes": ["The moments are spins alone, and a site's is that within a sphere whose radius is about 0.4 of its atom's shortest bond.", "A label such as U1 counts that element's sites, in the structure's order.", "The values with spin–orbit coupling rest on a further run, with no atom moved and the spins started along c. All the others leave it out. A small change in an actinide's spin doesn't show that the coupling matters little.", "A partly filled 5f shell has several states in r²SCAN, and a calculation can end in one that is up to 0.1 eV per atom above the lowest, with another gap and another ranking of the magnetic orders.", "The moments on uranium are the spins alone, without the orbital moment, which opposes the spin and is usually as large or larger. The real moments on uranium, and their order, may be quite different, or they may vanish.", "r²SCAN puts the filled 5f levels of uranium too high and the empty ones too low, so the real gap may be much wider than r²SCAN's."], "caution": "Some of these results are doubtful; see the notes after them.", "values": {"magnetic_order": "antiferromagnetic", "kind_of_order_is_decided_in_this_method": true, "net_moment_μB_per_formula_unit": 0.0, "site_moments_μB": {"U1": [1.24, -1.24], "U2": [1.54, -1.54], "S2": [0.06, -0.06], "S3": [0.08, -0.08], "S5": [0.07, -0.07]}, "with_spin_orbit": {"sizes_of_spin_moments_μB": {"U": {"from": 1.16, "to": 1.41}}}, "without_it_on_the_same_k_points": {"sizes_of_spin_moments_μB": {"U": {"from": 1.24, "to": 1.54}}}, "list_of_orders": [{"order": "the ground state's order (spins opposed in none of the U1–U2 pairs at 3.97 Å, all of the U2–U2 pairs at 4.93 Å, all of the U1–U2 pairs at 5.10 Å and all of the U2–U2 pairs at 6.77 Å)", "energy_meV_per_magnetic_atom": -4.2}, {"order": "spins opposed in none of the U1–U2 pairs at 3.97 Å, all of the U2–U2 pairs at 4.93 Å, all of the U1–U2 pairs at 5.10 Å and none of the U2–U2 pairs at 6.77 Å", "energy_meV_per_magnetic_atom": -3.9}, {"order": "spins opposed in none of the U1–U2 pairs at 3.97 Å, none of the U2–U2 pairs at 4.93 Å, none of the U1–U2 pairs at 5.10 Å and all of the U2–U2 pairs at 6.77 Å", "energy_meV_per_magnetic_atom": -0.2}, {"order": "parallel spins", "energy_meV_per_magnetic_atom": 0}]}, "structure": {"cell": {"a": 11.926, "b": 13.079, "c": 10.827, "beta": 111.25}, "sites": [["Ba", "8f", 0.1854, 0.0063, 0.2485], ["U", "4c", 0.25, 0.25, 0], ["U", "8f", 0.0806, 0.2522, 0.4944], ["S", "4e", 0, 0.1775, 0.25], ["S", "8f", 0.0698, 0.1172, 0.9529], ["S", "8f", 0.1026, 0.3762, 0.0466], ["S", "8f", 0.1631, 0.2956, 0.7484], ["S", "8f", 0.2391, 0.3788, 0.4612]], "relaxed_in": "r²SCAN+rVV10", "starting_structure": "a calculated one from the Alexandria database"}, "ground_state": {"method": "r²SCAN+rVV10", "program": "dft", "energy_above_hull_meV_per_atom": 50}, "notes_on_the_results": {"notes": ["By their coarse meshes of k-points, the list's energies can be several meV off.", "Spins are parallel out to 4.00 Å, and opposed in all of the U2–U2 pairs at 4.93 Å and in all of the U1–U2 pairs at 5.10 Å. The spins form alternating (011) layers, 4.0 Å apart. The pairs that S bridges at over 140° are U–S–U at 5.10 Å (154°), all opposed.", "This is the lowest state found from 24 collinear starts. The list's distances and energies, per U, are from rougher runs with fewer k-points, on the structure relaxed from parallel spins. With the full k-points, and relaxed only where that promised a gain, this state lies 4.2 meV per U below parallel spins. Relaxing this order promised next to no gain, so its structure is the one to which the parallel start relaxed. The list leaves out further states, from +0.5 up.", "The ground state's band edges weren't searched for again with spin–orbit coupling, so its gap with that may be too wide."]}}